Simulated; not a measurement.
{"series": "Sn through sheets with two chalcogen vacancies, one in each face and as close as they can be", "what_changes": "the sheet", "about": "These values are gathered from the members' own records, and the series may have further members that aren't given here. A pair of members is compared in the methods that have both. The methods disagree on it if two put it in opposite orders, each by more than any stated margin, and it's otherwise too close to tell if one is within that margin. Signs are counted likewise. A percentage is null where the mean size is within the margin. Agreement between methods doesn't show that they're right.", "quantities": [{"quantity": "the barrier for one neutral atom to pass through, from where it lands on the upper face (0 where it falls into the opening; a low one can hide a deep trap, as it leaves out the energy to get away), in eV", "methods_and_checks": ["Plane-wave PAW DFT in our DFT code, on a neutral, free-standing sheet. r²SCAN+rVV10 (in TaS₂ and NbS₂, rev-vdW-DF2) relaxed the minima and paths, which the learned potential PET-MAD-S 1.6 proposed, and the other functionals are single points at its structures. The barriers are unchecked, as we found no measured one for a metal's passage through a known opening. Against related measurements, mostly on supported sheets or bulk crystals, r²SCAN+rVV10 missed two of our marks. Taking a top under the free atom's energy plus 0.3 eV as passable, it gave 4 of 5 reported outcomes (3 of them inferred with DFT's help), but not the only one that was blocked, Au at bilayer silica. For K on graphene it gave a binding 46% (0.46 eV) stronger, and a height just over 7% lower, than those on graphite, against marks of 25% and 7%. It met our marks on 6 bond lengths in graphene's holes (1.2% off on average; 4 are EXAFS fits of N-doped carbon powders) and on adatoms' sites and magnetism (5 of 6 right, but not Co's site). The search can miss a lower path or minimum. A second one, with other random starts and twice the effort, moved 5 of 58 random cases' barriers by over 0.1 eV: one down by 0.4 eV (53%), and four up by 8 to 14%. Another learned potential led DFT to a barrier over 0.1 eV lower in 2 of 27 (by 4 to 5%), and to such a deeper minimum in 1 of 28 (by 7% of its binding). Cells about twice as large moved 10 barriers by 0.05 eV on average (1.5% of their mean, but 45% of the smallest), and their binding energies by up to 7%, though the cases that depend most on the k-mesh weren't among them. In 4 cases VASP, on the same structures, differed by up to 0.02 eV in the barrier (at most 8%) and up to 0.13 eV in the binding energy (29% of that one)."], "members": [{"member": "monolayer 1H-MoSe₂", "r²SCAN+rVV10": 2.47, "HSE06+rVV10": 2.1, "rev-vdW-DF2": 2.55, "RPBE": 2.73}, {"member": "monolayer 1H-MoS₂", "note": "In r²SCAN+rVV10 the cell's moment is 2 μB at the upper landing and 0 at the top, so the barrier assumes that the spin changes freely on the way.", "r²SCAN+rVV10": 3.72, "HSE06+rVV10": 3.27, "rev-vdW-DF2": 3.72, "RPBE": 4.02}, {"member": "monolayer 1H-MoTe₂", "note": "In r²SCAN+rVV10 the opening holds the atom 1.9 eV more tightly than the perfect sheet does, so getting away costs more than passing.", "r²SCAN+rVV10": 0.52, "HSE06+rVV10": 0.41, "rev-vdW-DF2": 0.62, "RPBE": 0.62}, {"member": "monolayer 1H-NbS₂", "rev-vdW-DF2": 2.03, "r²SCAN+rVV10": 2.16, "RPBE": 2.11}, {"member": "monolayer 1H-TaS₂", "rev-vdW-DF2": 2.15, "RPBE": 2.49}, {"member": "monolayer 1H-WSe₂", "r²SCAN+rVV10": 2.95, "HSE06+rVV10": 2.8, "rev-vdW-DF2": 3.08, "RPBE": 3.29}, {"member": "monolayer 1H-WS₂", "r²SCAN+rVV10": 4.41, "HSE06+rVV10": 4.1, "rev-vdW-DF2": 4.6, "RPBE": 4.94}, {"member": "monolayer 1T-HfSe₂", "note": "From above the atom can stop at a height of 2.0 Å, but a way that never rises more than 0.1 eV above that leads on to a minimum that is 0.07 eV lower, in r²SCAN+rVV10 on the coarser k-mesh. So that minimum is taken as the landing. In r²SCAN+rVV10 the cell's moment is 2 μB at the upper landing and 0 at the top, so the barrier assumes that the spin changes freely on the way. In r²SCAN+rVV10 the opening holds the atom 1.6 eV more tightly than the perfect sheet does, so getting away costs more than passing. The finer k-mesh moved r²SCAN+rVV10's binding energy from 3.02 to 3.56 eV, so it probably depends on the cell's size too. On that mesh the guest leaves a band partly filled, which at this coverage costs an energy that a lone atom wouldn't pay. The finer k-mesh moved r²SCAN+rVV10's barrier from 0.21 to 0.41 eV, so it probably depends on the cell's size too. On that mesh the guest leaves a band partly filled, which at this coverage costs an energy that a lone atom wouldn't pay. ", "r²SCAN+rVV10": 0.41, "HSE06+rVV10": 0.43, "rev-vdW-DF2": 0.22, "RPBE": 0.31}, {"member": "monolayer 1T-HfS₂", "note": "In r²SCAN+rVV10 the cell's moment is 4 μB at the upper landing and 2 at the top, so the barrier assumes that the spin changes freely on the way. In r²SCAN+rVV10 the opening holds the atom 1.3 eV more tightly than the perfect sheet does, so getting away costs more than passing. The finer k-mesh moved r²SCAN+rVV10's binding energy from 2.82 to 3.25 eV, so it probably depends on the cell's size too. On that mesh the guest leaves a band partly filled, which at this coverage costs an energy that a lone atom wouldn't pay. The finer k-mesh moved r²SCAN+rVV10's barrier from 0.65 to 0.94 eV, so it probably depends on the cell's size too. On that mesh the guest leaves a band partly filled, which at this coverage costs an energy that a lone atom wouldn't pay.", "r²SCAN+rVV10": 0.94, "HSE06+rVV10": 0.75, "rev-vdW-DF2": 0.87, "RPBE": 1.14}, {"member": "monolayer 1T-PtSe₂", "note": "In r²SCAN+rVV10 the opening holds the atom 2.9 eV more tightly than the perfect sheet does, so getting away costs more than passing. The finer k-mesh moved r²SCAN+rVV10's binding energy from 4.07 to 4.47 eV, so it probably depends on the cell's size too.", "r²SCAN+rVV10": 1.35, "HSE06+rVV10": 1.25, "rev-vdW-DF2": 1.41, "RPBE": 1.44}, {"member": "monolayer 1T-SnS₂", "note": "A trap lies on the path, out of which the atom has to climb about 1.6 eV in r²SCAN+rVV10, more than the barrier from above.", "r²SCAN+rVV10": 1.42, "HSE06+rVV10": 1.44, "rev-vdW-DF2": 1.08, "RPBE": 1.01}, {"member": "monolayer 1T-ZrS₂", "note": "In r²SCAN+rVV10 the cell's moment is 4 μB at the upper landing and 0 at the top, so the barrier assumes that the spin changes freely on the way. The finer k-mesh moved r²SCAN+rVV10's barrier from 0.76 to 0.58 eV, so it probably depends on the cell's size too. On that mesh the guest leaves a band partly filled, which at this coverage costs an energy that a lone atom wouldn't pay. ", "r²SCAN+rVV10": 0.58, "HSE06+rVV10": 0.24, "rev-vdW-DF2": 0.65, "RPBE": 0.96}]}, {"quantity": "the atom's binding energy in the deepest minimum that was found at the opening with the sheet's atoms in their places, from the free atom (positive where it binds), in eV", "methods_and_checks": ["Plane-wave PAW DFT in our DFT code, on a neutral, free-standing sheet. r²SCAN+rVV10 (in TaS₂ and NbS₂, rev-vdW-DF2) relaxed the minima and paths, which the learned potential PET-MAD-S 1.6 proposed, and the other functionals are single points at its structures. The barriers are unchecked, as we found no measured one for a metal's passage through a known opening. Against related measurements, mostly on supported sheets or bulk crystals, r²SCAN+rVV10 missed two of our marks. Taking a top under the free atom's energy plus 0.3 eV as passable, it gave 4 of 5 reported outcomes (3 of them inferred with DFT's help), but not the only one that was blocked, Au at bilayer silica. For K on graphene it gave a binding 46% (0.46 eV) stronger, and a height just over 7% lower, than those on graphite, against marks of 25% and 7%. It met our marks on 6 bond lengths in graphene's holes (1.2% off on average; 4 are EXAFS fits of N-doped carbon powders) and on adatoms' sites and magnetism (5 of 6 right, but not Co's site). The search can miss a lower path or minimum. A second one, with other random starts and twice the effort, moved 5 of 58 random cases' barriers by over 0.1 eV: one down by 0.4 eV (53%), and four up by 8 to 14%. Another learned potential led DFT to a barrier over 0.1 eV lower in 2 of 27 (by 4 to 5%), and to such a deeper minimum in 1 of 28 (by 7% of its binding). Cells about twice as large moved 10 barriers by 0.05 eV on average (1.5% of their mean, but 45% of the smallest), and their binding energies by up to 7%, though the cases that depend most on the k-mesh weren't among them. In 4 cases VASP, on the same structures, differed by up to 0.02 eV in the barrier (at most 8%) and up to 0.13 eV in the binding energy (29% of that one)."], "members": [{"member": "monolayer 1H-MoSe₂", "r²SCAN+rVV10": 3.11, "HSE06+rVV10": 3.46, "rev-vdW-DF2": 3.09, "RPBE": 2.26}, {"member": "monolayer 1H-MoS₂", "r²SCAN+rVV10": 3.1, "HSE06+rVV10": 3.47, "rev-vdW-DF2": 3.02, "RPBE": 2.2}, {"member": "monolayer 1H-MoTe₂", "r²SCAN+rVV10": 3.15, "HSE06+rVV10": 3.52, "rev-vdW-DF2": 3.05, "RPBE": 2.27}, {"member": "monolayer 1H-NbS₂", "note": "In rev-vdW-DF2 a minimum with an atom of the sheet out of its place lies 0.57 eV deeper.", "rev-vdW-DF2": 4.02, "r²SCAN+rVV10": 3.98, "RPBE": 3.26}, {"member": "monolayer 1H-TaS₂", "rev-vdW-DF2": 3.93, "r²SCAN+rVV10": 3.86, "RPBE": 3.14}, {"member": "monolayer 1H-WSe₂", "r²SCAN+rVV10": 2.86, "HSE06+rVV10": 3.16, "rev-vdW-DF2": 2.83, "RPBE": 1.99}, {"member": "monolayer 1H-WS₂", "r²SCAN+rVV10": 2.79, "HSE06+rVV10": 3.08, "rev-vdW-DF2": 2.8, "RPBE": 1.94}, {"member": "monolayer 1T-HfSe₂", "note": "The finer k-mesh moved r²SCAN+rVV10's binding energy from 3.02 to 3.56 eV, so it probably depends on the cell's size too. On that mesh the guest leaves a band partly filled, which at this coverage costs an energy that a lone atom wouldn't pay. The finer k-mesh moved r²SCAN+rVV10's barrier from 0.21 to 0.41 eV, so it probably depends on the cell's size too. On that mesh the guest leaves a band partly filled, which at this coverage costs an energy that a lone atom wouldn't pay. ", "r²SCAN+rVV10": 3.56, "HSE06+rVV10": 3.73, "rev-vdW-DF2": 3.21, "RPBE": 2.44}, {"member": "monolayer 1T-HfS₂", "note": "The finer k-mesh moved r²SCAN+rVV10's binding energy from 2.82 to 3.25 eV, so it probably depends on the cell's size too. On that mesh the guest leaves a band partly filled, which at this coverage costs an energy that a lone atom wouldn't pay. The finer k-mesh moved r²SCAN+rVV10's barrier from 0.65 to 0.94 eV, so it probably depends on the cell's size too. On that mesh the guest leaves a band partly filled, which at this coverage costs an energy that a lone atom wouldn't pay.", "r²SCAN+rVV10": 3.25, "HSE06+rVV10": 3.38, "rev-vdW-DF2": 3.01, "RPBE": 2.34}, {"member": "monolayer 1T-PtSe₂", "note": "The finer k-mesh moved r²SCAN+rVV10's binding energy from 4.07 to 4.47 eV, so it probably depends on the cell's size too.", "r²SCAN+rVV10": 4.47, "HSE06+rVV10": 4.71, "RPBE": 3.04}, {"member": "monolayer 1T-SnS₂", "r²SCAN+rVV10": 3.56, "HSE06+rVV10": 3.67, "rev-vdW-DF2": 3.61, "RPBE": 2.85}, {"member": "monolayer 1T-ZrS₂", "note": "The finer k-mesh moved r²SCAN+rVV10's barrier from 0.76 to 0.58 eV, so it probably depends on the cell's size too. On that mesh the guest leaves a band partly filled, which at this coverage costs an energy that a lone atom wouldn't pay. ", "r²SCAN+rVV10": 2.89, "HSE06+rVV10": 2.93, "rev-vdW-DF2": 2.87, "RPBE": 2.25}]}]}